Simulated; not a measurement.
{"formula": "HfAuGa", "space_group": "P-6m2", "property": "optical response and colour of a metal", "method": {"name": "r²SCAN", "program": "dft", "known_error": "In our tests on 21 metals, its reflectance near 633 nm missed the measured one by 4 percentage points in the median, but by 19 to 28 in copper, TiN and AuAl₂, and in an earlier test by 38 in VN."}, "notes": ["The spectrum is that of independent particles, without local fields or spin–orbit coupling. The free electrons' damping isn't calculated, but taken as 0.1 eV. The transitions between bands are smeared by 0.1 eV, and their lifetimes, which would smooth peaks and dips, are left out.", "A reflectance is a flat surface's at normal incidence, and the colour is that of its mirror reflection in daylight. They and ε are means over polarisations. The film is free-standing and has that mean ε, and the sunlight is AM1.5G. The sphere is far smaller than the wavelength, and a value for a range is a mean over photon energy.", "r²SCAN puts the filled d bands of Au too high, so any transitions from them begin too low, in a true metal by some tenths of an eV.", "The lowest plasmon is taken as the first energy at which ε₁ rises through zero with an ε₂ under 2, or under 5 if that zero is sharp. The strongest peak of energy loss can lie far higher. Over 8 eV ε₁ often grazes zero, so the plasmon can be many eV wide, and another zero could have counted. Its energy hasn't been tested against measurement.", "The remaining notes are on the crystal's structure and ground state.", "A real form can lie above another if it is made at high pressure or temperature. DFT can also misrank two forms, as r²SCAN puts rutile above anatase, and hcp Co above bcc."], "caution": "The crystal's structure or ground state is in some doubt; see the notes after the results.", "structure": {"cell": {"a": 4.324, "c": 6.714}, "sites": [["Hf", "1a", 0, 0, 0], ["Hf", "1b", 0, 0, 0.5], ["Au", "2h", "1/3", "2/3", 0.2115], ["Ga", "2i", "2/3", "1/3", 0.2917]], "relaxed_in": "r²SCAN", "starting_structure": "a calculated one from the Materials Project"}, "values": {"unscreened_plasma_energy_of_free_electrons_eV": 2.43, "least_unscreened_plasma_energy_over_polarisations_eV": 2.08, "polarisation_of_plasmon_and_onset": "across c", "lowest_plasmon_eV": 13.96, "interband_onset_eV": null, "reflectance_percent": {"450 nm": 54, "550 nm": 53, "633 nm": 52, "650 nm": 52}, "permittivity_at_633_nm": {"ε1": 14, "ε2": 24}, "interband_ε2": {"0.5 eV": 0.25, "0.75 eV": 3.8, "1 eV": 22, "1.25 eV": 26, "1.5 eV": 20, "2 eV": 24, "3 eV": 15, "5 eV": 10}, "colour_CIELAB": {"L*": 78, "a*": 0, "b*": 0, "C*": 0}, "sunlight_absorbed_by_an_opaque_piece_percent": 49, "daylight_through_a_10_nm_film_percent": 18, "width_of_hyperbolic_range_eV": 0.0, "absorption_of_a_small_sphere_in_water_um2_per_um3": {"400 to 700 nm": 11, "700 to 1350 nm": 3.3}, "mean_interband_ε2_from_800_to_2500_nm": 16}, "ground_state": {"method": "r²SCAN", "program": "dft", "energy_above_hull_meV_per_atom": 12, "magnetic_order": "none"}, "notes_on_the_results": {"notes": ["The free electrons' plasma energy is 2.43 eV (2.6 across c and 2.1 along c). The plasmon is given for light polarised across c, where the crystal conducts best. That polarisation's ε₁ first rises through zero at 0.49 eV, but with an ε₂ of 6.1 that is too damped to count as a plasmon. The lowest zero that is sharp, or has little loss, is the plasmon at 13.96 eV.", "Up to 8 eV, the mean ε₂ of the transitions between bands has local peaks of 31 at 1.2 eV and 26 at 2.1 eV. For light polarised across c, the ε₂ of the transitions between bands is already over 1 at 0.3 eV, the lowest energy that is looked at, so no onset is given. A clear window, in which it stays under 1 just above the plasmon, is looked for only where the plasmon lies under 5 eV.", "At 633 nm, depending on the polarisation, it reflects 50% across c and 56% along c, a contrast of 6 points.", "The absorption of a small sphere of it in water has no strong, clear peak between 0.5 and 5 eV, but rises to 51 μm² per μm³ by 5 eV. The sphere's plasmon needs ε₁ near −3.5 and a small ε₂.", "From 3.83 eV to 4.60 eV, ε₁ is negative for one polarisation and positive for another, and that is the widest of several such stretches. But to count as hyperbolic it has to be larger in size than ε₂ in both, and no such range is 0.05 eV wide. Within that stretch it comes nearest at 4.39 eV, where ε is 2.8 + 15i across c and −2.2 + 11i along c.", "The remaining notes are on the crystal's structure and ground state.", "The crystal lies 12 meV per atom above another structure of this formula, one from our own calculations in space group P6_3mc."]}, "run_times": {"this_property": ["r²SCAN single point with independent-particle optics (6 atoms, 700 k-points, 43 empty bands): 7.3 min on 4 vCPUs (AMD EPYC)."]}}